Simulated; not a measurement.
{"formula": "K3AgPb2O6", "space_group": "C2/m", "property": "spin–orbit splittings at the band edges", "method": {"name": "r²SCAN with spin–orbit coupling", "program": "dft", "known_error": "In our tests on 11 semiconductors with no atom heavier than tellurium, r²SCAN's split-off energies were typically 5% under the measured ones (in Carrier and Wei, arXiv:cond-mat/0403409), while its gaps are usually too narrow, and its spin splittings have had only one test against measurement (Sakano et al., arXiv:1205.3005)."}, "notes": ["The bands, and so the gap, were made self-consistent with spin–orbit coupling, with no atom moved.", "The crystal has an inversion, which with time reversal keeps every level twofold, so no band's spins are split.", "Coordinates of k are in the reciprocal axes of the conventional cell.", "The remaining notes are on the crystal's structure and ground state.", "r²SCAN puts Cu's and Ag's filled d levels too high, so such a compound's gap is typically 0.8 to 1.5 eV too narrow, and can close."], "structure": {"cell": {"a": 5.932, "b": 10.313, "c": 6.424, "beta": 107.54}, "sites": [["K", "2a", 0, 0, 0], ["K", "4g", 0, 0.3476, 0], ["Ag", "2d", 0, 0.5, 0.5], ["Pb", "4h", 0, 0.1676, 0.5], ["O", "4i", 0.1972, 0, 0.691], ["O", "8j", 0.2453, 0.1871, 0.3]], "relaxed_in": "r²SCAN", "starting_structure": "a guess, made by putting other elements into another crystal's structure, and relaxing or resizing it with learned potentials"}, "values": {"r²SCAN_gap_without_the_coupling_eV": 0.3, "r²SCAN_gap_with_the_coupling_eV": 0.29, "valence_top_at": "zone-boundary point k = (0, 0, 0.5)", "conduction_bottom_at": "Γ", "valence_spin_splitting_meV": 0, "valence_spin_splitting_coefficient_α_eV_Å": 0, "conduction_spin_splitting_meV": 0, "conduction_spin_splitting_coefficient_α_eV_Å": 0}, "ground_state": {"method": "r²SCAN", "program": "dft", "energy_above_hull_meV_per_atom": 5, "magnetic_order": "none"}, "notes_on_the_results": {"notes": ["Without the coupling, neither edge is a threefold level that lies clear of the other bands, so no split-off energy is given."]}, "run_times": {"this_property": ["r²SCAN+SOC single point with band energies (12 atoms, 100 k-points, with a search for the band edges over many further k-points): 34 s on 16 vCPUs (Intel Xeon)."]}}